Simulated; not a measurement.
{"formula": "MgBrCl", "space_group": "P2_1/m", "property": "refractive index and optical absorption", "method": {"name": "r²SCAN+rVV10 by independent particles, moved to HSE06's gap, without excitons, local fields, phonons or spin–orbit coupling", "program": "dft", "known_error": "In our tests on 54 crystals with direct gaps over 1.2 eV, it missed the refractive index measured below the gap by 3% on average, while Abbe numbers were about a quarter too high, and absorption near the edge was often only half the measured."}, "notes": ["Local fields would lower the index and the absorption most for light polarised perpendicular to its layers. In our tests on four layered semiconductors, that index less the one within the layers was 0.2 to 0.6 too high, so a large birefringence may be half the real one, and a small one many times too small or of the wrong sign.", "The onsets rest on HSE06's gap, which is too narrow in such halides, and leave out excitons, which lower a real edge and so take back part of that error. In our tests on five, that gap lay from 1.5 eV under the measured edge of absorption to 0.3 above it.", "The remaining notes are on the crystal's structure and ground state.", "The gap of a halide in r²SCAN+rVV10 is typically 25 to 35% too narrow, by our tests."], "caution": "Some of these results are doubtful; see the notes after them.", "structure": {"cell": {"a": 6.446, "b": 3.73, "c": 6.132, "beta": 91.36}, "sites": [["Mg", "2e", 0.2437, 0.25, 0.0037], ["Br", "2e", 0.59, 0.25, 0.2472], ["Cl", "2e", 0.9129, 0.25, 0.7797]], "relaxed_in": "r²SCAN+rVV10", "starting_structure": "a calculated one from the Alexandria database"}, "values": {"refractive_index_at_long_wavelengths": 1.77, "electronic_permittivity": 3.15, "refractive_index_at_589_nm": 1.8, "refractive_index_at_589_nm_by_polarisation": {"along c": 1.79, "along a": 1.81, "along b": 1.81}, "birefringence_at_long_wavelengths": 0.024, "birefringence_at_589_nm": 0.026, "abbe_number": 43, "onset_of_direct_absorption_at_1_per_μm_eV": 6.04, "onset_above_band_gap_eV": 0.08, "onset_of_direct_absorption_at_10_per_μm_eV": 7.08, "direct_absorption_at_589_nm_per_μm": 0, "efficiency_of_an_ideal_solar_cell_0.5_μm_thick_by_direct_absorption_percent": 0.0}, "ground_state": {"method": "r²SCAN+rVV10", "program": "dft", "energy_above_hull_meV_per_atom": 6, "magnetic_order": "none"}, "notes_on_the_results": {"notes": ["Every transition is moved up by 0.49 eV, which makes the least direct gap 5.96 eV, as in HSE06. That is also its band gap.", "The transition across r²SCAN+rVV10's least direct gap, at Γ, is allowed: its Kane energy 2|p|²/m is 3.01 eV, as a mean over polarisations. Another strong transition lies only 0.08 eV higher, and isn't counted.", "Some polarisation reaches 1 per μm at 5.98 eV, and at 6.40 eV all of them do, a spread of 0.43 eV. The first polarisation lies along b and the last along a, 90° apart.", "Up to 13 eV, the mean ε₂, smoothed by 0.1 eV, has peaks of 6.8 at 8.9 eV and 6.5 at 10.9 eV.", "Spin–orbit coupling, which is left out, narrows the least direct gap by 0.14 eV, and may move the onsets by as much."]}, "run_times": {"this_property": ["HSE06 single point with band energies (6 atoms, 45 k-points, bands at 3 k-points): 8 s on 16 vCPUs (AMD EPYC).", "r²SCAN+rVV10 single point with independent-particle optics (6 atoms, 120 k-points, 60-point k-mesh for the optics, 52 bands, k·p interpolation between the k-points): 31 s on 4 vCPUs (AMD EPYC).", "r²SCAN+rVV10 single point with independent-particle optics (6 atoms, 120 k-points, 1 k-point for the optics, 16 empty bands): 11 s on 4 vCPUs (AMD EPYC).", "Together these used 4.9 vCPU-minutes."]}}